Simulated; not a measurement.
{"material": "amorphous SiO₂/largely crystalline HfO₂ with an oxide layer of 50% Nb and 50% Ti", "family": "dipole layers between amorphous silica and largely crystalline hafnia", "design": {"dopant": "Nb", "codopant": "Ti", "share": 50}, "added_cations_1e14_per_cm2": {"Nb": 3.63, "Ti": 3.63}, "method": "Learned potentials made this structure. NEP89 quenched the two films, and PET-MAD relaxed them, and then, with every mass set to 25 u, melted the middle of the stack at 5000 K, held it at 3200 K for 4.5 ps, cooled it to 1400 K in 9 ps and then to 100 K, and relaxed it. r²SCAN at 500 eV (PAW, Γ point, dipole correction) then relaxed it for up to 12 steps, towards 0.12 eV/Å. Atoms tagged 0 stayed where the potentials put them, and those tagged 2 moved as one body. The undoped stacks' and crystalline oxides' values were calculated beforehand in the DFT code, with the same PAW files. A threshold shift is the vacuum step of a blank, which is the same stack with a layer of HfO₂, less this stack's.", "check_against_measurements": "This method missed its check: for six elements, differences between mean shifts were 0.32 V off, where 0.25 was allowed and predicting no change gives 0.44. That supports a large change's direction, and not its size. The other quantities are unchecked. No measured shift was compared for Nb. Measured with Ti alone, in other stacks: about +0.25 V for 1 nm of its oxide (Maeng et al., Applied Physics Letters 96, 082905, 2010).", "limits": "There is no silicon channel, gate metal or fixed charge, and the layer was put at the interface by hand. The potentials have no explicit long-range electrostatics. PET-MAD's energies favour large dipoles more than r²SCAN's do, so it probably exaggerates differences between layers. The slab's free faces can set its gap. The melt's height is fixed by an assumed volume for each oxide, which the added thickness mostly repeats.", "note": "This is one small glass. Its step scatters from glass to glass by 0.6 to 1.2 V, depending on the layer, so only the mean of many is a prediction. A state's shares are as the DFT code divides it among the atoms, and another division would give other shares.", "zero_of_the_shifts": "The blank only adds HfO₂ to HfO₂, which should shift nothing, yet its vacuum step lies 0.26 ± 0.05 V from that of the stack with no layer, for an unknown cause. So the zero of these shifts is unsure by about that much, and those from the blank were mostly more negative than the measured ones. This layer's mean shift is negative from the blank and positive from the stack with no layer, so the calculation doesn't show which way it moves a threshold.", "threshold_shift_of_all_cells_V": {"mean": -0.101, "standard_error": 0.06, "cells": 127, "mean_from_the_stack_with_no_layer": 0.162}, "r2SCAN": {"vacuum_step_hafnia_less_silica_eV": -1.316, "slab_gap_eV": 3.578, "highest_filled_state_shares": {"Si": 0.0, "O": 0.94, "Hf": 0.04, "Nb": 0.01, "Ti": 0.0}, "lowest_empty_state_shares": {"Si": 0.01, "O": 0.28, "Hf": 0.04, "Nb": 0.47, "Ti": 0.2}, "threshold_shift_V": -0.224, "largest_force_left_eV_per_angstrom": 0.078, "dopants": {"Nb": {"effective_coordination_number": 5.01, "oxygen_bond_angstrom": 1.941, "share_of_its_oxygens_on_Si": 0.41, "share_of_its_oxygens_on_Hf": 0.5}, "Ti": {"effective_coordination_number": 4.09, "oxygen_bond_angstrom": 1.843, "share_of_its_oxygens_on_Si": 0.65, "share_of_its_oxygens_on_Hf": 0.29}}, "Si_O_Si_bridges": 38, "oxygens_on_one_Si": 19, "O_O_bonds": 0}, "structure_from_the_learned_potentials": {"cell_angstrom": [10.5, 10.5, 30.0], "elements": "Si O Si O O O O Si Si Si O Si Si O O O O O Si O O O Si Si O O Si O O Si Si O Si O O O O O Si O O Si O O O O O Si Si O O O O Si Si O O O O O O Si Si O O O O Si O Si O O O Hf Hf O Hf Hf O Hf Hf O O O O O O O O O Hf Hf Hf O O O O O O O Hf Hf Hf Hf O O O O Hf O O O Hf O O Hf O O O O O Hf O O O O O Hf O O O O Hf O Hf Hf Hf Hf O O O O O Hf O O O O O Nb O O Ti O Ti O O O O Nb O Nb Ti O O O Ti O O Nb", "tags": "11111001000011011001110101010110000100111000010100101100000111001011101122211121121121111122211112121112121211111212221211212212111211111211122111111111111111111111111111", "positions_angstrom": [[6.372, 6.975, 9.791], [4.312, 3.417, 13.091], [2.632, 6.107, 11.999], [2.965, 9.036, 15.872], [7.187, 0.42, 10.023], [4.228, 0.771, 6.222], [3.615, 0.023, 8.576], [10.44, 6.5, 10.36], [8.544, 1.323, 6.337], [1.654, 8.799, 6.842], [7.317, 7.693, 6.319], [6.32, 3.353, 6.374], [5.453, 4.008, 14.091], [7.376, 3.557, 10.285], [10.498, 6.438, 8.763], [6.506, 5.97, 11.027], [9.459, 5.358, 10.925], [3.289, 8.769, 6.673], [4.272, 9.977, 7.191], [6.82, 8.433, 10.195], [7.861, 6.189, 13.181], [5.591, 7.436, 18.465], [1.027, 1.058, 6.053], [6.08, 3.281, 9.4], [3.034, 5.487, 8.238], [4.916, 2.691, 10.463], [7.544, 6.204, 6.961], [9.888, 7.931, 10.796], [8.376, 9.32, 8.202], [2.989, 10.474, 15.067], [3.99, 3.435, 11.539], [3.107, 3.1, 7.348], [0.102, 6.146, 7.183], [7.594, 2.522, 5.789], [7.888, 10.376, 5.922], [1.588, 9.323, 11.168], [9.104, 5.886, 6.654], [1.35, 9.315, 8.383], [10.289, 2.69, 12.983], [9.796, 10.447, 10.118], [1.439, 6.273, 10.946], [2.081, 4.222, 7.883], [1.308, 1.248, 7.658], [0.946, 4.78, 6.875], [2.177, 1.953, 5.275], [0.05, 2.513, 11.402], [8.712, 1.345, 7.982], [6.483, 9.79, 11.01], [7.343, 9.203, 6.922], [6.665, 4.953, 6.381], [4.87, 9.891, 11.25], [1.139, 9.95, 5.795], [7.274, 9.693, 12.416], [4.146, 5.621, 9.372], [8.544, 0.18, 9.106], [5.803, 9.532, 7.313], [6.145, 2.661, 7.852], [0.892, 7.412, 6.533], [7.179, 6.339, 8.54], [9.089, 3.741, 13.121], [1.351, 3.639, 9.24], [1.358, 2.589, 10.472], [2.012, 0.276, 8.77], [4.918, 3.121, 5.537], [3.726, 5.116, 10.991], [10.025, 1.533, 5.693], [1.803, 1.095, 10.103], [10.435, 9.392, 11.225], [5.3, 4.639, 8.972], [3.613, 2.255, 6.048], [4.749, 7.098, 9.452], [9.955, 9.691, 12.717], [2.043, 9.685, 22.876], [9.049, 8.013, 24.007], [0.31, 5.577, 22.398], [0.29, 6.522, 20.496], [9.028, 2.697, 21.801], [7.287, 0.538, 19.517], [9.058, 4.587, 22.904], [5.085, 8.943, 17.204], [5.686, 8.105, 20.33], [7.299, 6.768, 24.134], [5.687, 4.721, 18.491], [7.318, 1.148, 21.616], [5.547, 1.621, 23.581], [5.407, 8.158, 15.463], [7.28, 6.448, 20.429], [2.058, 6.152, 15.819], [1.964, 4.716, 18.783], [3.974, 0.189, 17.637], [3.79, 0.286, 23.414], [7.291, 0.285, 23.425], [5.546, 8.022, 24.0], [3.59, 9.103, 20.421], [3.805, 3.704, 21.109], [8.99, 1.862, 19.892], [3.878, 2.628, 18.212], [3.801, 9.208, 24.717], [5.316, 5.558, 14.364], [9.049, 1.617, 23.597], [0.118, 0.658, 19.575], [0.045, 1.833, 15.84], [3.942, 0.673, 19.592], [3.81, 5.58, 22.397], [3.758, 6.241, 20.428], [2.048, 1.621, 23.579], [5.969, 3.075, 15.342], [2.038, 7.114, 22.2], [7.371, 5.791, 18.349], [3.803, 1.269, 21.681], [8.67, 7.533, 18.379], [5.597, 9.898, 19.312], [2.011, 2.58, 21.753], [5.56, 4.594, 22.894], [9.473, 0.098, 16.091], [0.288, 0.283, 23.424], [5.54, 7.114, 22.194], [3.799, 6.766, 24.137], [8.76, 2.882, 15.874], [0.295, 9.203, 24.725], [5.601, 1.821, 19.985], [6.768, 6.92, 14.802], [7.289, 9.206, 24.725], [3.412, 7.48, 12.25], [2.058, 4.591, 22.895], [0.3, 6.762, 24.144], [7.312, 3.702, 21.371], [7.314, 5.578, 22.396], [0.315, 3.676, 21.151], [6.749, 3.701, 13.119], [2.026, 1.485, 19.914], [5.548, 9.686, 22.865], [3.888, 4.474, 19.183], [0.502, 9.138, 20.124], [0.248, 3.859, 18.411], [9.199, 7.969, 20.219], [5.62, 2.656, 21.822], [2.045, 8.017, 24.005], [2.499, 7.668, 18.236], [7.442, 6.136, 16.397], [0.248, 1.178, 21.627], [9.052, 7.11, 22.199], [9.043, 9.681, 22.879], [2.093, 7.739, 20.196], [2.262, 5.278, 13.286], [9.597, 1.446, 13.803], [7.287, 0.87, 14.404], [9.008, 4.675, 18.577], [0.713, 3.858, 16.428], [7.876, 4.899, 11.877], [0.27, 1.853, 17.924], [0.972, 3.028, 14.042], [7.848, 2.571, 14.429], [7.501, 9.117, 20.583], [1.812, 7.781, 16.596], [3.492, 3.614, 15.675], [2.966, 10.11, 13.472], [9.056, 10.101, 18.698], [2.479, 2.988, 11.534], [8.812, 9.05, 16.856], [0.1, 8.194, 16.659], [2.038, 4.442, 15.083], [8.44, 10.07, 13.772], [6.42, 1.484, 17.587], [4.392, 0.774, 15.295], [8.231, 8.579, 14.936], [3.25, 9.283, 11.946], [1.718, 0.824, 15.512], [7.007, 9.46, 17.16], [4.912, 1.964, 16.741]]}, "structure_after_r2SCAN": {"cell_angstrom": [10.5, 10.5, 30.0], "elements": "Si O Si O O O O Si Si Si O Si Si O O O O O Si O O O Si Si O O Si O O Si Si O Si O O O O O Si O O Si O O O O O Si Si O O O O Si Si O O O O O O Si Si O O O O Si O Si O O O Hf Hf O Hf Hf O Hf Hf O O O O O O O O O Hf Hf Hf O O O O O O O Hf Hf Hf Hf O O O O Hf O O O Hf O O Hf O O O O O Hf O O O O O Hf O O O O Hf O Hf Hf Hf Hf O O O O O Hf O O O O O Nb O O Ti O Ti O O O O Nb O Nb Ti O O O Ti O O Nb", "tags": "11111001000011011001110101010110000100111000010100101100000111001011101122211121121121111122211112121112121211111212221211212212111211111211122111111111111111111111111111", "positions_angstrom": [[6.376, 7.011, 9.776], [4.36, 3.578, 13.076], [2.707, 6.22, 11.932], [3.11, 9.258, 15.813], [7.214, 0.454, 10.03], [4.228, 0.771, 6.222], [3.615, 0.023, 8.576], [10.499, 6.555, 10.349], [8.544, 1.323, 6.337], [1.654, 8.799, 6.842], [7.317, 7.693, 6.319], [6.32, 3.353, 6.374], [5.526, 4.187, 14.036], [7.437, 3.651, 10.226], [10.498, 6.438, 8.763], [6.479, 6.011, 11.018], [9.559, 5.4, 10.94], [3.289, 8.769, 6.673], [4.272, 9.977, 7.191], [6.834, 8.463, 10.197], [7.96, 6.348, 13.073], [5.718, 7.754, 18.346], [1.027, 1.058, 6.053], [6.122, 3.33, 9.383], [3.034, 5.487, 8.238], [4.988, 2.755, 10.481], [7.544, 6.204, 6.961], [9.932, 7.977, 10.798], [8.376, 9.32, 8.202], [3.108, 10.681, 14.978], [4.042, 3.516, 11.524], [3.107, 3.1, 7.348], [0.102, 6.146, 7.183], [7.594, 2.522, 5.789], [7.888, 10.376, 5.922], [1.636, 9.369, 11.109], [9.104, 5.886, 6.654], [1.35, 9.315, 8.383], [10.343, 2.813, 12.948], [9.826, 10.478, 10.083], [1.526, 6.378, 10.869], [2.081, 4.222, 7.883], [1.308, 1.248, 7.658], [0.946, 4.78, 6.875], [2.177, 1.953, 5.275], [0.096, 2.58, 11.38], [8.712, 1.345, 7.982], [6.517, 9.825, 11.012], [7.343, 9.203, 6.922], [6.665, 4.953, 6.381], [4.911, 9.977, 11.218], [1.139, 9.95, 5.795], [7.313, 9.724, 12.414], [4.173, 5.657, 9.324], [8.544, 0.18, 9.106], [5.803, 9.532, 7.313], [6.145, 2.661, 7.852], [0.892, 7.412, 6.533], [7.179, 6.339, 8.54], [9.118, 3.837, 13.074], [1.373, 3.661, 9.242], [1.413, 2.619, 10.469], [2.012, 0.276, 8.77], [4.918, 3.121, 5.537], [3.761, 5.176, 10.949], [10.025, 1.533, 5.693], [1.835, 1.125, 10.094], [10.489, 9.445, 11.187], [5.31, 4.66, 8.926], [3.613, 2.255, 6.048], [4.764, 7.138, 9.395], [10.038, 9.802, 12.674], [2.14, 10.021, 22.767], [9.146, 8.349, 23.898], [0.407, 5.913, 22.289], [0.381, 6.844, 20.391], [9.118, 3.026, 21.696], [7.372, 0.863, 19.401], [9.155, 4.923, 22.795], [5.198, 9.22, 17.052], [5.787, 8.425, 20.216], [7.396, 7.104, 24.025], [5.75, 5.035, 18.391], [7.436, 1.492, 21.514], [5.644, 1.957, 23.472], [5.544, 8.397, 15.337], [7.377, 6.769, 20.321], [2.198, 6.354, 15.743], [2.023, 4.999, 18.674], [4.073, 0.478, 17.544], [3.887, 0.622, 23.304], [7.388, 0.621, 23.316], [5.643, 8.358, 23.891], [3.675, 9.42, 20.315], [3.903, 4.033, 21.005], [9.1, 2.192, 19.773], [3.971, 2.889, 18.176], [3.898, 9.544, 24.608], [5.42, 5.742, 14.293], [9.146, 1.953, 23.488], [0.213, 0.951, 19.499], [0.156, 2.031, 15.774], [4.042, 0.992, 19.507], [3.906, 5.916, 22.288], [3.845, 6.552, 20.318], [2.145, 1.957, 23.47], [6.06, 3.264, 15.279], [2.135, 7.45, 22.091], [7.445, 6.08, 18.245], [3.897, 1.608, 21.581], [8.746, 7.828, 18.286], [5.698, 10.221, 19.222], [2.11, 2.908, 21.649], [5.657, 4.93, 22.784], [9.617, 0.289, 16.025], [0.385, 0.619, 23.315], [5.637, 7.45, 22.085], [3.896, 7.102, 24.028], [8.836, 3.028, 15.816], [0.392, 9.539, 24.616], [5.71, 2.134, 19.906], [6.871, 7.121, 14.679], [7.386, 9.542, 24.616], [3.52, 7.578, 12.17], [2.156, 4.927, 22.786], [0.397, 7.098, 24.034], [7.41, 4.042, 21.267], [7.411, 5.914, 22.287], [0.408, 4.002, 21.032], [6.794, 3.837, 13.047], [2.112, 1.788, 19.83], [5.645, 10.022, 22.756], [3.951, 4.777, 19.074], [0.609, 9.443, 20.039], [0.311, 4.112, 18.347], [9.295, 8.299, 20.122], [5.722, 2.993, 21.722], [2.142, 8.353, 23.896], [2.614, 7.93, 18.137], [7.532, 6.369, 16.29], [0.332, 1.512, 21.529], [9.149, 7.446, 22.09], [9.14, 10.017, 22.77], [2.19, 8.052, 20.091], [2.315, 5.42, 13.227], [9.688, 1.562, 13.768], [7.362, 1.008, 14.324], [9.096, 4.981, 18.473], [0.78, 4.094, 16.351], [7.924, 5.002, 11.825], [0.383, 2.097, 17.834], [1.014, 3.22, 13.994], [7.901, 2.714, 14.387], [7.596, 9.432, 20.497], [1.922, 7.996, 16.502], [3.581, 3.802, 15.648], [3.025, 10.247, 13.404], [9.158, 10.366, 18.629], [2.548, 3.017, 11.517], [8.908, 9.271, 16.795], [0.212, 8.384, 16.567], [2.122, 4.635, 15.037], [8.525, 10.209, 13.714], [6.499, 1.766, 17.509], [4.515, 0.974, 15.192], [8.356, 8.748, 14.89], [3.296, 9.378, 11.893], [1.848, 1.045, 15.427], [7.112, 9.745, 17.038], [4.96, 2.197, 16.675]]}, "run_times": ["melt and quench of 2 cells with the learned potential PET-MAD, 64 runs (170 atoms): 3,146 to 6,176 s each on 4 vCPUs (AMD EPYC, Intel Xeon).", "r²SCAN relaxation, 128 runs (170 atoms): 121 to 944 s each on 16 vCPUs (AMD EPYC, Intel Xeon).", "HSE06 single point, 4 runs (170 atoms): 525 to 1,645 s each on 16 vCPUs (AMD EPYC, Intel Xeon)."]}